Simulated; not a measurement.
{"formula": "RbNaPtCl6", "space_group": "P312", "property": "spin–orbit splittings at the band edges", "method": {"name": "r²SCAN with spin–orbit coupling", "program": "dft", "known_error": "In our tests on 11 semiconductors with no atom heavier than tellurium, r²SCAN's split-off energies were typically 5% under the measured ones (in Carrier and Wei, arXiv:cond-mat/0403409), while its gaps are usually too narrow, and its spin splittings have had only one test against measurement (Sakano et al., arXiv:1205.3005)."}, "notes": ["The bands, and so the gap, were made self-consistent with spin–orbit coupling, with no atom moved.", "Coordinates of k are in the reciprocal axes of the conventional cell.", "The remaining notes are on the crystal's structure and ground state.", "In our tests on compounds of Rh, Ir, Pd, Pt or Au with oxygen or a halogen, the gap in r²SCAN+rVV10 was typically 30 to 50% narrower than HSE06's, which may itself be too wide.", "With spin–orbit coupling a gap in r²SCAN+rVV10 is usually too narrow, so it needn't be nearer the real one than the gap without."], "structure": {"cell": {"a": 6.702, "c": 6.893}, "sites": [["Rb", "1a", 0, 0, 0], ["Na", "1d", "1/3", "2/3", 0.5], ["Pt", "1f", "2/3", "1/3", 0.5], ["Cl", "6l", 0.3882, 0.0467, 0.6972]], "relaxed_in": "r²SCAN+rVV10", "starting_structure": "a calculated one from the Alexandria database"}, "values": {"r²SCAN_gap_without_the_coupling_eV": 2.49, "r²SCAN_gap_with_the_coupling_eV": 2.36, "valence_top_at": "near k = (0.67, −0.33, 0.08)", "conduction_bottom_at": "near k = (0.67, −0.33, 0.25)", "valence_spin_splitting_meV": 78, "conduction_spin_splitting_meV": 7}, "ground_state": {"method": "r²SCAN+rVV10", "program": "dft", "energy_above_hull_meV_per_atom": 85, "magnetic_order": "none"}, "notes_on_the_results": {"notes": ["Without the coupling, neither edge is a threefold level that lies clear of the other bands, so no split-off energy is given.", "Spins at the valence edge: the band's two branches lie 78 meV apart, with their spins along [0 0 1]. The edge is a valley away from the k-points at which time reversal makes them meet, so it has no linear coefficient. Of such points the band comes nearest to the edge at L, 38 meV lower, near which its branches part by 2αk, with α of 0.10 eV Å along [2 1 0], 0.06 roughly along [0 1 0], and next to nothing at right angles to both.", "Spins at the conduction edge: the band's two branches lie 6.8 meV apart. The edge is a valley away from the k-points at which time reversal makes them meet, so it has no linear coefficient."]}, "run_times": {"this_property": ["r²SCAN single point, 2 runs (9 atoms): 13 s (4×4×4 k-mesh) and 22 s (150 k-points) on 4 vCPUs (Intel Xeon).", "r²SCAN single point with band energies, 2 runs (9 atoms, 4×4×4 k-mesh): 19 s (bands at 21 k-points) and 22 s (bands at 36 k-points) on 4 vCPUs (Intel Xeon).", "r²SCAN+SOC single point with band energies (9 atoms, 4×4×4 k-mesh, with a search for the band edges over many further k-points): 38 s on 16 vCPUs (Intel Xeon).", "Together these used 15 vCPU-minutes."]}}